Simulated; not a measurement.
{"material": "amorphous B₀.₇Sc₀.₃O₁.₅ on 4H-SiC", "family": "amorphous insulators on GaN and silicon carbide", "design": {"channel": "4H-SiC", "host": "B", "guest": "Sc", "share": 0.3, "nitrogen": 0}, "what": "one periodic stack of amorphous B₀.₇Sc₀.₃O₁.₅ and 4H-SiC(0001), with two interfaces", "formula": "Sc14B32C120H24O81Si120", "method": "Quenched from the melt with the learned potential PET-MAD, and partly relaxed in r²SCAN with the channel's inner planes held. The barriers use this stack's line-up, HSE06 edges for the channel, and dielectric-dependent PBE0 edges for the vibrating glass. The channel is two mirrored halves, whose backs are capped with hydrogen and face each other across a gap.", "check_against_measurements": {"summary": "Barriers for holes were compared with 18 photoemission values from three groups, mostly of simple oxides on GaN. A change of insulator within one group's values was 0.63 eV off, against 1.03 eV for predicting no change, but among the metal oxides alone it was hardly better than predicting no change. Barriers for electrons failed the same check (1.6 eV off, no better than no change), and oxynitrides, the interface's own dipole and the other properties are unchecked.", "properties": {"barrier for holes": {"bar": "missed, with an error in a change of 0.63 eV, where 0.5 was allowed and predicting no change gives 1.03", "least_change_taken_as_resolved": "0.65 eV"}}, "failed": {"barrier for electrons": "an error in a change of 1.63 eV, against a bar of 0.50 and 1.60 for predicting no change"}}, "known_limit": "Against 12 measured cases on GaN and SiC, ten of this method's conduction edges were within about 0.8 eV, as often high as low. MgO's was about 3 eV too low, and that of an oxide of Al and Ti 1.5 eV too high. So a change in the barrier for electrons between insulators was no better than predicting none.", "caveats": ["By our own rule, a cell is partly crystallised if its cations' strongest Bragg peak is over half a perfect crystal's. Glassy ones have 0.15 to 0.4 of it, and some lie between.", "The hybrid's gaps of these glasses can miss those of real films by about 2 eV either way. Silica's is 9.9 eV against a measured 8.9 (Afanas'ev and Stesmans, 2000), and MgO's barriers on GaN are 2.3 eV for holes and 0.1 for electrons, against a measured 1.2 and 2.8 (Supardan and colleagues, 2019)."], "quench_ps": 13.8, "partly_crystallised": false, "strongest_bragg_peak_of_the_cations": 0.161, "barriers_ev": {"electrons": 2.148, "holes": 2.949}, "r2scan_gap_at_one_k_point_ev": 2.602, "largest_force_left_ev_angstrom": 0.076, "structure_from_learned_potential": {"lattice_angstrom": [[9.228, 5.328, 0.0], [-9.228, 5.328, 0.0], [0.0, 0.0, 48.26]], "sites_fractional": [["Si", 0.9935, 0.494, 0.5661], ["Si", 0.1648, 0.8287, 0.5671], ["Si", 0.9977, 0.9996, 0.5696], ["Si", 0.168, 0.3338, 0.568], ["Si", 0.3266, 0.6672, 0.567], ["Si", 0.3325, 0.1654, 0.5651], ["Si", 0.5001, 0.5034, 0.5676], ["Si", 0.6643, 0.8339, 0.5681], ["Si", 0.4967, 0.0028, 0.568], ["Si", 0.656, 0.3264, 0.5686], ["Si", 0.831, 0.6628, 0.569], ["Si", 0.8331, 0.1713, 0.5676], ["C", 0.1598, 0.6622, 0.5536], ["C", 0.3295, 0.9966, 0.5538], ["C", 0.1643, 0.1659, 0.5553], ["C", 0.3322, 0.502, 0.5552], ["C", 0.4963, 0.8344, 0.5556], ["C", 0.4977, 0.3356, 0.5538], ["C", 0.6677, 0.668, 0.5551], ["C", 0.8323, 0.0021, 0.5559], ["C", 0.6645, 0.166, 0.5547], ["C", 0.826, 0.4947, 0.5555], ["C", 0.9978, 0.8318, 0.5562], ["C", 0.0016, 0.3323, 0.554], ["Si", 0.1654, 0.6658, 0.5151], ["Si", 0.3327, 0.999, 0.5152], ["Si", 0.1657, 0.1664, 0.5158], ["Si", 0.333, 0.5002, 0.5158], ["Si", 0.4995, 0.834, 0.516], ["Si", 0.5003, 0.3343, 0.5153], ["Si", 0.6672, 0.6668, 0.5159], ["Si", 0.8332, 0.0005, 0.5163], ["Si", 0.6663, 0.1665, 0.5157], ["Si", 0.8313, 0.4988, 0.516], ["Si", 0.9993, 0.833, 0.5163], ["Si", 0.0007, 0.333, 0.5153], ["C", 0.1667, 0.5, 0.5027], ["C", 0.3333, 0.8333, 0.5027], ["C", 0.1667, 1.0, 0.5027], ["C", 0.3333, 0.3333, 0.5027], ["C", 0.5, 0.6667, 0.5027], ["C", 0.5, 0.1667, 0.5027], ["C", 0.6667, 0.5, 0.5027], ["C", 0.8333, 0.8333, 0.5027], ["C", 0.6667, 1.0, 0.5027], ["C", 0.8333, 0.3333, 0.5027], ["C", 0.0, 0.6667, 0.5027], ["C", 0.0, 0.1667, 0.5027], ["Si", 0.1667, 0.5, 0.4635], ["Si", 0.3333, 0.8333, 0.4635], ["Si", 0.1667, 1.0, 0.4635], ["Si", 0.3333, 0.3333, 0.4635], ["Si", 0.5, 0.6667, 0.4635], ["Si", 0.5, 0.1667, 0.4635], ["Si", 0.6667, 0.5, 0.4635], ["Si", 0.8333, 0.8333, 0.4635], ["Si", 0.6667, 1.0, 0.4635], ["Si", 0.8333, 0.3333, 0.4635], ["Si", 0.0, 0.6667, 0.4635], ["Si", 0.0, 0.1667, 0.4635], ["C", 0.1667, 0.6667, 0.4504], ["C", 0.3333, 0.0, 0.4504], ["C", 0.1667, 0.1667, 0.4504], ["C", 0.3333, 0.5, 0.4504], ["C", 0.5, 0.8333, 0.4504], ["C", 0.5, 0.3333, 0.4504], ["C", 0.6667, 0.6667, 0.4504], ["C", 0.8333, 0.0, 0.4504], ["C", 0.6667, 0.1667, 0.4504], ["C", 0.8333, 0.5, 0.4504], ["C", 0.0, 0.8333, 0.4504], ["C", 0.0, 0.3333, 0.4504], ["Si", 0.1667, 0.6667, 0.4113], ["Si", 0.3333, 0.0, 0.4113], ["Si", 0.1667, 0.1667, 0.4113], ["Si", 0.3333, 0.5, 0.4113], ["Si", 0.5, 0.8333, 0.4113], ["Si", 0.5, 0.3333, 0.4113], ["Si", 0.6667, 0.6667, 0.4113], ["Si", 0.8333, 0.0, 0.4113], ["Si", 0.6667, 0.1667, 0.4113], ["Si", 0.8333, 0.5, 0.4113], ["Si", 0.0, 0.8333, 0.4113], ["Si", 0.0, 0.3333, 0.4113], ["C", 1.0, 0.5, 0.3984], ["C", 0.1667, 0.8333, 0.3984], ["C", 0.0, 0.0, 0.3984], ["C", 0.1667, 0.3333, 0.3984], ["C", 0.3333, 0.6667, 0.3984], ["C", 0.3333, 0.1667, 0.3984], ["C", 0.5, 0.5, 0.3984], ["C", 0.6667, 0.8333, 0.3984], ["C", 0.5, 1.0, 0.3984], ["C", 0.6667, 0.3333, 0.3984], ["C", 0.8333, 0.6667, 0.3984], ["C", 0.8333, 0.1667, 0.3984], ["Si", 1.0, 0.5, 0.3592], ["Si", 0.1667, 0.8333, 0.3592], ["Si", 0.0, 0.0, 0.3592], ["Si", 0.1667, 0.3333, 0.3592], ["Si", 0.3333, 0.6667, 0.3592], ["Si", 0.3333, 0.1667, 0.3592], ["Si", 0.5, 0.5, 0.3592], ["Si", 0.6667, 0.8333, 0.3592], ["Si", 0.5, 1.0, 0.3592], ["Si", 0.6667, 0.3333, 0.3592], ["Si", 0.8333, 0.6667, 0.3592], ["Si", 0.8333, 0.1667, 0.3592], ["C", 0.1667, 0.6667, 0.3461], ["C", 0.3333, 0.0, 0.3461], ["C", 0.1667, 0.1667, 0.3461], ["C", 0.3333, 0.5, 0.3461], ["C", 0.5, 0.8333, 0.3461], ["C", 0.5, 0.3333, 0.3461], ["C", 0.6667, 0.6667, 0.3461], ["C", 0.8333, 0.0, 0.3461], ["C", 0.6667, 0.1667, 0.3461], ["C", 0.8333, 0.5, 0.3461], ["C", 0.0, 0.8333, 0.3461], ["C", 0.0, 0.3333, 0.3461], ["H", 0.1667, 0.6667, 0.3239], ["H", 0.3333, 0.0, 0.3239], ["H", 0.1667, 0.1667, 0.3239], ["H", 0.3333, 0.5, 0.3239], ["H", 0.5, 0.8333, 0.3239], ["H", 0.5, 0.3333, 0.3239], ["H", 0.6667, 0.6667, 0.3239], ["H", 0.8333, 0.0, 0.3239], ["H", 0.6667, 0.1667, 0.3239], ["H", 0.8333, 0.5, 0.3239], ["H", 0.0, 0.8333, 0.3239], ["H", 0.0, 0.3333, 0.3239], ["Si", 0.0028, 0.5016, 0.9991], ["Si", 0.161, 0.8313, 0.0005], ["Si", 0.0043, 0.0029, 0.9984], ["Si", 0.1661, 0.3333, 0.0002], ["Si", 0.3347, 0.6626, 0.9991], ["Si", 0.336, 0.1694, 0.999], ["Si", 0.4986, 0.4985, 0.0004], ["Si", 0.6626, 0.8343, 0.9998], ["Si", 0.4978, 0.9915, 0.9998], ["Si", 0.6663, 0.3335, 0.0027], ["Si", 0.8358, 0.6722, 0.001], ["Si", 0.8276, 0.1719, 0.9985], ["C", 0.1677, 0.6664, 0.0124], ["C", 0.3325, 0.9982, 0.0115], ["C", 0.1676, 0.167, 0.0127], ["C", 0.3323, 0.4977, 0.0137], ["C", 0.498, 0.8299, 0.0141], ["C", 0.501, 0.3343, 0.014], ["C", 0.6668, 0.669, 0.0124], ["C", 0.8341, 0.0042, 0.0103], ["C", 0.662, 0.1634, 0.0136], ["C", 0.8357, 0.5025, 0.0128], ["C", 0.9995, 0.8374, 0.0142], ["C", 0.9971, 0.3332, 0.0123], ["Si", 0.167, 0.6664, 0.0518], ["Si", 0.3332, 0.9996, 0.0515], ["Si", 0.1668, 0.1665, 0.0518], ["Si", 0.3331, 0.4996, 0.0522], ["Si", 0.4993, 0.8325, 0.0524], ["Si", 0.4996, 0.3333, 0.0525], ["Si", 0.6665, 0.6673, 0.0519], ["Si", 0.8338, 0.0012, 0.0511], ["Si", 0.6657, 0.1654, 0.0524], ["Si", 0.8344, 0.5008, 0.0522], ["Si", 0.0001, 0.8347, 0.0525], ["Si", 0.9992, 0.3332, 0.0518], ["C", 0.1667, 0.5, 0.0651], ["C", 0.3333, 0.8333, 0.0651], ["C", 0.1667, 1.0, 0.0651], ["C", 0.3333, 0.3333, 0.0651], ["C", 0.5, 0.6667, 0.0651], ["C", 0.5, 0.1667, 0.0651], ["C", 0.6667, 0.5, 0.0651], ["C", 0.8333, 0.8333, 0.0651], ["C", 0.6667, 1.0, 0.0651], ["C", 0.8333, 0.3333, 0.0651], ["C", 0.0, 0.6667, 0.0651], ["C", 0.0, 0.1667, 0.0651], ["Si", 0.1667, 0.5, 0.1043], ["Si", 0.3333, 0.8333, 0.1043], ["Si", 0.1667, 1.0, 0.1043], ["Si", 0.3333, 0.3333, 0.1043], ["Si", 0.5, 0.6667, 0.1043], ["Si", 0.5, 0.1667, 0.1043], ["Si", 0.6667, 0.5, 0.1043], ["Si", 0.8333, 0.8333, 0.1043], ["Si", 0.6667, 1.0, 0.1043], ["Si", 0.8333, 0.3333, 0.1043], ["Si", 0.0, 0.6667, 0.1043], ["Si", 0.0, 0.1667, 0.1043], ["C", 0.1667, 0.6667, 0.1174], ["C", 0.3333, 0.0, 0.1174], ["C", 0.1667, 0.1667, 0.1174], ["C", 0.3333, 0.5, 0.1174], ["C", 0.5, 0.8333, 0.1174], ["C", 0.5, 0.3333, 0.1174], ["C", 0.6667, 0.6667, 0.1174], ["C", 0.8333, 0.0, 0.1174], ["C", 0.6667, 0.1667, 0.1174], ["C", 0.8333, 0.5, 0.1174], ["C", 0.0, 0.8333, 0.1174], ["C", 0.0, 0.3333, 0.1174], ["Si", 0.1667, 0.6667, 0.1565], ["Si", 0.3333, 0.0, 0.1565], ["Si", 0.1667, 0.1667, 0.1565], ["Si", 0.3333, 0.5, 0.1565], ["Si", 0.5, 0.8333, 0.1565], ["Si", 0.5, 0.3333, 0.1565], ["Si", 0.6667, 0.6667, 0.1565], ["Si", 0.8333, 0.0, 0.1565], ["Si", 0.6667, 0.1667, 0.1565], ["Si", 0.8333, 0.5, 0.1565], ["Si", 0.0, 0.8333, 0.1565], ["Si", 0.0, 0.3333, 0.1565], ["C", 1.0, 0.5, 0.1695], ["C", 0.1667, 0.8333, 0.1695], ["C", 0.0, 0.0, 0.1695], ["C", 0.1667, 0.3333, 0.1695], ["C", 0.3333, 0.6667, 0.1695], ["C", 0.3333, 0.1667, 0.1695], ["C", 0.5, 0.5, 0.1695], ["C", 0.6667, 0.8333, 0.1695], ["C", 0.5, 1.0, 0.1695], ["C", 0.6667, 0.3333, 0.1695], ["C", 0.8333, 0.6667, 0.1695], ["C", 0.8333, 0.1667, 0.1695], ["Si", 1.0, 0.5, 0.2087], ["Si", 0.1667, 0.8333, 0.2087], ["Si", 0.0, 0.0, 0.2087], ["Si", 0.1667, 0.3333, 0.2087], ["Si", 0.3333, 0.6667, 0.2087], ["Si", 0.3333, 0.1667, 0.2087], ["Si", 0.5, 0.5, 0.2087], ["Si", 0.6667, 0.8333, 0.2087], ["Si", 0.5, 1.0, 0.2087], ["Si", 0.6667, 0.3333, 0.2087], ["Si", 0.8333, 0.6667, 0.2087], ["Si", 0.8333, 0.1667, 0.2087], ["C", 0.1667, 0.6667, 0.2218], ["C", 0.3333, 0.0, 0.2218], ["C", 0.1667, 0.1667, 0.2218], ["C", 0.3333, 0.5, 0.2218], ["C", 0.5, 0.8333, 0.2218], ["C", 0.5, 0.3333, 0.2218], ["C", 0.6667, 0.6667, 0.2218], ["C", 0.8333, 0.0, 0.2218], ["C", 0.6667, 0.1667, 0.2218], ["C", 0.8333, 0.5, 0.2218], ["C", 0.0, 0.8333, 0.2218], ["C", 0.0, 0.3333, 0.2218], ["H", 0.1667, 0.6667, 0.2439], ["H", 0.3333, 0.0, 0.2439], ["H", 0.1667, 0.1667, 0.2439], ["H", 0.3333, 0.5, 0.2439], ["H", 0.5, 0.8333, 0.2439], ["H", 0.5, 0.3333, 0.2439], ["H", 0.6667, 0.6667, 0.2439], ["H", 0.8333, 0.0, 0.2439], ["H", 0.6667, 0.1667, 0.2439], ["H", 0.8333, 0.5, 0.2439], ["H", 0.0, 0.8333, 0.2439], ["H", 0.0, 0.3333, 0.2439], ["O", 0.1859, 0.3351, 0.6026], ["O", 0.3976, 0.5924, 0.7199], ["O", 0.7621, 0.3966, 0.8497], ["O", 0.9059, 0.0501, 0.6661], ["O", 0.7671, 0.4248, 0.8028], ["B", 0.4887, 0.1576, 0.6107], ["O", 0.658, 0.8955, 0.6585], ["O", 0.4873, 0.0286, 0.6016], ["O", 0.8379, 0.542, 0.6476], ["O", 0.785, 0.2783, 0.8894], ["O", 0.5177, 0.8296, 0.926], ["B", 0.0289, 0.5546, 0.9387], ["O", 0.1735, 0.8071, 0.6011], ["O", 0.5588, 0.5019, 0.9159], ["B", 0.4377, 0.2324, 0.7726], ["O", 0.2582, 0.3962, 0.6485], ["Sc", 0.0035, 0.9794, 0.6426], ["B", 0.4142, 0.4459, 0.7871], ["B", 0.6132, 0.9332, 0.7929], ["O", 0.21, 0.645, 0.8765], ["B", 0.944, 0.3418, 0.6127], ["O", 0.0883, 0.3388, 0.7349], ["O", 0.1438, 0.0028, 0.9223], ["O", 0.9562, 0.5261, 0.8789], ["O", 0.4359, 0.3649, 0.7653], ["O", 0.349, 0.1842, 0.9661], ["O", 0.6692, 0.3251, 0.9682], ["O", 0.8285, 0.6483, 0.6029], ["B", 0.6255, 0.9745, 0.7164], ["Sc", 0.6025, 0.7188, 0.8321], ["O", 0.5414, 0.2103, 0.7567], ["O", 0.5206, 0.5227, 0.8051], ["Sc", 0.2849, 0.3975, 0.7404], ["B", 0.0829, 0.5635, 0.8916], ["O", 0.2507, 0.0556, 0.8271], ["Sc", 0.6148, 0.6921, 0.6307], ["B", 0.4593, 0.2823, 0.7068], ["O", 0.2902, 0.1043, 0.7763], ["O", 0.4342, 0.8892, 0.6699], ["B", 0.9131, 0.0243, 0.8292], ["O", 0.4486, 0.6816, 0.6552], ["O", 0.5001, 0.5102, 0.6016], ["O", 0.2299, 0.7266, 0.6425], ["B", 0.8338, 0.3989, 0.8741], ["Sc", 0.7542, 0.2715, 0.7752], ["O", 0.8598, 0.6887, 0.9672], ["O", 0.3963, 0.6058, 0.8893], ["O", 0.2815, 0.4362, 0.7849], ["O", 0.1252, 0.8106, 0.9672], ["Sc", 0.584, 0.4076, 0.8306], ["B", 0.2446, 0.0914, 0.9025], ["B", 0.2952, 0.125, 0.8527], ["B", 0.771, 0.0046, 0.6744], ["B", 0.2825, 0.5631, 0.8711], ["O", 0.558, 0.0346, 0.7307], ["B", 0.311, 0.0777, 0.65], ["O", 0.2825, 0.4083, 0.9245], ["O", 0.8543, 0.3214, 0.74], ["O", 0.3486, 0.6566, 0.9662], ["B", 0.1733, 0.3106, 0.9398], ["O", 0.5907, 0.8364, 0.7238], ["O", 0.3038, 0.6732, 0.6008], ["B", 0.3257, 0.1181, 0.8038], ["O", 0.7307, 0.0523, 0.6974], ["O", 0.9825, 0.4715, 0.6], ["O", 0.989, 0.6545, 0.9317], ["B", 0.233, 0.7337, 0.6143], ["O", 0.7976, 0.1899, 0.9645], ["O", 0.2185, 0.0439, 0.8751], ["O", 0.6005, 0.3699, 0.7008], ["O", 0.6573, 0.8275, 0.6013], ["B", 0.0815, 0.0595, 0.9393], ["B", 0.5054, 0.1264, 0.7326], ["B", 0.3025, 0.8486, 0.6581], ["O", 0.6418, 0.8366, 0.9658], ["O", 0.5248, 0.8181, 0.8521], ["B", 0.1539, 0.3649, 0.6296], ["O", 0.5684, 0.8, 0.794], ["Sc", 0.4273, 0.4251, 0.8844], ["O", 0.4713, 0.2325, 0.8032], ["O", 0.0005, 0.0015, 0.603], ["O", 0.2233, 0.1347, 0.6479], ["B", 0.9746, 0.3235, 0.7503], ["O", 0.5406, 0.486, 0.6539], ["O", 0.018, 0.0001, 0.9646], ["O", 0.5016, 0.4928, 0.967], ["O", 0.0069, 0.4989, 0.965], ["O", 0.8178, 0.893, 0.8307], ["O", 0.0875, 0.5139, 0.9178], ["Sc", 0.3988, 0.5034, 0.6803], ["O", 0.5894, 0.5536, 0.8561], ["Sc", 0.7106, 0.5411, 0.6791], ["O", 0.979, 0.4424, 0.8261], ["B", 0.6554, 0.1721, 0.9008], ["O", 0.8302, 0.7569, 0.6455], ["B", 0.5496, 0.8781, 0.9526], ["O", 0.454, 0.161, 0.6404], ["O", 0.0237, 0.3504, 0.6357], ["B", 0.5429, 0.6973, 0.7155], ["Sc", 0.4518, 0.6019, 0.9358], ["O", 0.5533, 0.0553, 0.8888], ["O", 0.4157, 0.1395, 0.7142], ["O", 0.8516, 0.2087, 0.6013], ["O", 0.6625, 0.068, 0.7915], ["B", 0.8424, 0.6451, 0.6316], ["B", 0.5099, 0.823, 0.6619], ["O", 0.0769, 0.1771, 0.9289], ["Sc", 0.4534, 0.839, 0.8861], ["O", 0.0078, 0.1569, 0.8274], ["B", 0.7095, 0.2367, 0.9535], ["O", 0.9705, 0.3056, 0.7793], ["O", 0.2445, 0.4614, 0.8516], ["Sc", 0.4996, 0.3302, 0.9404], ["O", 0.3573, 0.327, 0.7057], ["O", 0.6413, 0.2099, 0.9284], ["O", 0.3661, 0.219, 0.9082], ["O", 0.1571, 0.3352, 0.9671], ["O", 0.2463, 0.939, 0.66], ["O", 0.4034, 0.2664, 0.854], ["B", 0.991, 0.7268, 0.9554], ["O", 0.6168, 0.2927, 0.602], ["B", 0.8482, 0.4278, 0.8249], ["Sc", 0.1055, 0.3686, 0.8145], ["Sc", 0.3899, 0.3315, 0.6279], ["O", 0.3559, 0.1678, 0.5986], ["O", 0.6183, 0.6529, 0.6992], ["O", 0.5087, 0.9691, 0.9659]]}, "structure_after_r2scan": {"lattice_angstrom": [[9.228, 5.328, 0.0], [-9.228, 5.328, 0.0], [0.0, 0.0, 48.26]], "sites_fractional": [["Si", 0.9956, 0.4944, 0.5663], ["Si", 0.1664, 0.8287, 0.5673], ["Si", 0.9992, 0.9993, 0.5694], ["Si", 0.1699, 0.3335, 0.5681], ["Si", 0.3283, 0.6674, 0.5669], ["Si", 0.3338, 0.165, 0.5654], ["Si", 0.5011, 0.5032, 0.5675], ["Si", 0.6653, 0.8339, 0.5681], ["Si", 0.4986, 0.0028, 0.5679], ["Si", 0.658, 0.3269, 0.5684], ["Si", 0.8318, 0.6631, 0.5685], ["Si", 0.8347, 0.1715, 0.5679], ["C", 0.1612, 0.6623, 0.5537], ["C", 0.3306, 0.9966, 0.5539], ["C", 0.1658, 0.1657, 0.5553], ["C", 0.3332, 0.502, 0.5553], ["C", 0.4978, 0.8344, 0.5555], ["C", 0.4987, 0.3354, 0.5539], ["C", 0.6685, 0.668, 0.555], ["C", 0.8334, 0.0021, 0.5561], ["C", 0.6664, 0.1662, 0.5547], ["C", 0.828, 0.4954, 0.5556], ["C", 0.9992, 0.8314, 0.5562], ["C", 0.0031, 0.3324, 0.5542], ["Si", 0.1654, 0.6657, 0.5152], ["Si", 0.3327, 0.9989, 0.5153], ["Si", 0.1661, 0.1664, 0.5158], ["Si", 0.3331, 0.5002, 0.5158], ["Si", 0.4997, 0.834, 0.516], ["Si", 0.5004, 0.3343, 0.5153], ["Si", 0.6672, 0.6667, 0.5158], ["Si", 0.8334, 0.0006, 0.5163], ["Si", 0.6667, 0.1665, 0.5157], ["Si", 0.8316, 0.4987, 0.516], ["Si", 0.9997, 0.8329, 0.5163], ["Si", 0.001, 0.3329, 0.5154], ["C", 0.1667, 0.5, 0.5027], ["C", 0.3333, 0.8333, 0.5027], ["C", 0.1667, 1.0, 0.5027], ["C", 0.3333, 0.3333, 0.5027], ["C", 0.5, 0.6667, 0.5027], ["C", 0.5, 0.1667, 0.5027], ["C", 0.6667, 0.5, 0.5027], ["C", 0.8333, 0.8333, 0.5027], ["C", 0.6667, 1.0, 0.5027], ["C", 0.8333, 0.3333, 0.5027], ["C", 0.0, 0.6667, 0.5027], ["C", 0.0, 0.1667, 0.5027], ["Si", 0.1667, 0.5, 0.4635], ["Si", 0.3333, 0.8333, 0.4635], ["Si", 0.1667, 1.0, 0.4635], ["Si", 0.3333, 0.3333, 0.4635], ["Si", 0.5, 0.6667, 0.4635], ["Si", 0.5, 0.1667, 0.4635], ["Si", 0.6667, 0.5, 0.4635], ["Si", 0.8333, 0.8333, 0.4635], ["Si", 0.6667, 1.0, 0.4635], ["Si", 0.8333, 0.3333, 0.4635], ["Si", 0.0, 0.6667, 0.4635], ["Si", 0.0, 0.1667, 0.4635], ["C", 0.1667, 0.6667, 0.4504], ["C", 0.3333, 0.0, 0.4504], ["C", 0.1667, 0.1667, 0.4504], ["C", 0.3333, 0.5, 0.4504], ["C", 0.5, 0.8333, 0.4504], ["C", 0.5, 0.3333, 0.4504], ["C", 0.6667, 0.6667, 0.4504], ["C", 0.8333, 0.0, 0.4504], ["C", 0.6667, 0.1667, 0.4504], ["C", 0.8333, 0.5, 0.4504], ["C", 0.0, 0.8333, 0.4504], ["C", 0.0, 0.3333, 0.4504], ["Si", 0.1667, 0.6667, 0.4113], ["Si", 0.3333, 0.0, 0.4113], ["Si", 0.1667, 0.1667, 0.4113], ["Si", 0.3333, 0.5, 0.4113], ["Si", 0.5, 0.8333, 0.4113], ["Si", 0.5, 0.3333, 0.4113], ["Si", 0.6667, 0.6667, 0.4113], ["Si", 0.8333, 0.0, 0.4113], ["Si", 0.6667, 0.1667, 0.4113], ["Si", 0.8333, 0.5, 0.4113], ["Si", 0.0, 0.8333, 0.4113], ["Si", 0.0, 0.3333, 0.4113], ["C", 1.0, 0.5, 0.3984], ["C", 0.1667, 0.8333, 0.3984], ["C", 0.0, 0.0, 0.3984], ["C", 0.1667, 0.3333, 0.3984], ["C", 0.3333, 0.6667, 0.3984], ["C", 0.3333, 0.1667, 0.3984], ["C", 0.5, 0.5, 0.3984], ["C", 0.6667, 0.8333, 0.3984], ["C", 0.5, 1.0, 0.3984], ["C", 0.6667, 0.3333, 0.3984], ["C", 0.8333, 0.6667, 0.3984], ["C", 0.8333, 0.1667, 0.3984], ["Si", 1.0, 0.5, 0.3592], ["Si", 0.1667, 0.8333, 0.3592], ["Si", 0.0, 0.0, 0.3592], ["Si", 0.1667, 0.3333, 0.3592], ["Si", 0.3333, 0.6667, 0.3592], ["Si", 0.3333, 0.1667, 0.3592], ["Si", 0.5, 0.5, 0.3592], ["Si", 0.6667, 0.8333, 0.3592], ["Si", 0.5, 1.0, 0.3592], ["Si", 0.6667, 0.3333, 0.3592], ["Si", 0.8333, 0.6667, 0.3592], ["Si", 0.8333, 0.1667, 0.3592], ["C", 0.1667, 0.6667, 0.3461], ["C", 0.3333, 0.0, 0.3461], ["C", 0.1667, 0.1667, 0.3461], ["C", 0.3333, 0.5, 0.3461], ["C", 0.5, 0.8333, 0.3461], ["C", 0.5, 0.3333, 0.3461], ["C", 0.6667, 0.6667, 0.3461], ["C", 0.8333, 0.0, 0.3461], ["C", 0.6667, 0.1667, 0.3461], ["C", 0.8333, 0.5, 0.3461], ["C", 0.0, 0.8333, 0.3461], ["C", 0.0, 0.3333, 0.3461], ["H", 0.1667, 0.6667, 0.3239], ["H", 0.3333, 0.0, 0.3239], ["H", 0.1667, 0.1667, 0.3239], ["H", 0.3333, 0.5, 0.3239], ["H", 0.5, 0.8333, 0.3239], ["H", 0.5, 0.3333, 0.3239], ["H", 0.6667, 0.6667, 0.3239], ["H", 0.8333, 0.0, 0.3239], ["H", 0.6667, 0.1667, 0.3239], ["H", 0.8333, 0.5, 0.3239], ["H", 0.0, 0.8333, 0.3239], ["H", 0.0, 0.3333, 0.3239], ["Si", 0.0054, 0.5019, 0.999], ["Si", 0.1612, 0.8306, 0.0005], ["Si", 0.0056, 0.0032, 0.9985], ["Si", 0.168, 0.3337, 0.0003], ["Si", 0.3366, 0.6636, 0.9994], ["Si", 0.3355, 0.1687, 0.9994], ["Si", 0.4995, 0.4989, 0.0009], ["Si", 0.6643, 0.8346, 0.0003], ["Si", 0.4994, 0.9923, 0.0004], ["Si", 0.6674, 0.3324, 0.0026], ["Si", 0.8358, 0.672, 0.0011], ["Si", 0.8304, 0.1715, 0.9994], ["C", 0.1692, 0.667, 0.0124], ["C", 0.3328, 0.9979, 0.0114], ["C", 0.1682, 0.1673, 0.0128], ["C", 0.3332, 0.498, 0.0138], ["C", 0.4994, 0.8304, 0.0144], ["C", 0.5022, 0.3338, 0.0138], ["C", 0.6675, 0.6689, 0.0126], ["C", 0.8357, 0.0037, 0.0106], ["C", 0.6638, 0.1636, 0.0139], ["C", 0.8366, 0.502, 0.0123], ["C", 0.0002, 0.8372, 0.0141], ["C", 0.9996, 0.3339, 0.0123], ["Si", 0.1673, 0.6664, 0.0517], ["Si", 0.3331, 0.9993, 0.0515], ["Si", 0.1668, 0.1665, 0.0518], ["Si", 0.3332, 0.4996, 0.0523], ["Si", 0.4994, 0.8324, 0.0526], ["Si", 0.4999, 0.3332, 0.0525], ["Si", 0.6666, 0.6673, 0.0521], ["Si", 0.8342, 0.001, 0.0513], ["Si", 0.6658, 0.1654, 0.0526], ["Si", 0.8345, 0.5006, 0.052], ["Si", 0.0002, 0.8346, 0.0525], ["Si", 0.9998, 0.3335, 0.0518], ["C", 0.1667, 0.5, 0.0651], ["C", 0.3333, 0.8333, 0.0651], ["C", 0.1667, 1.0, 0.0651], ["C", 0.3333, 0.3333, 0.0651], ["C", 0.5, 0.6667, 0.0651], ["C", 0.5, 0.1667, 0.0651], ["C", 0.6667, 0.5, 0.0651], ["C", 0.8333, 0.8333, 0.0651], ["C", 0.6667, 1.0, 0.0651], ["C", 0.8333, 0.3333, 0.0651], ["C", 0.0, 0.6667, 0.0651], ["C", 0.0, 0.1667, 0.0651], ["Si", 0.1667, 0.5, 0.1043], ["Si", 0.3333, 0.8333, 0.1043], ["Si", 0.1667, 1.0, 0.1043], ["Si", 0.3333, 0.3333, 0.1043], ["Si", 0.5, 0.6667, 0.1043], ["Si", 0.5, 0.1667, 0.1043], ["Si", 0.6667, 0.5, 0.1043], ["Si", 0.8333, 0.8333, 0.1043], ["Si", 0.6667, 1.0, 0.1043], ["Si", 0.8333, 0.3333, 0.1043], ["Si", 0.0, 0.6667, 0.1043], ["Si", 0.0, 0.1667, 0.1043], ["C", 0.1667, 0.6667, 0.1174], ["C", 0.3333, 0.0, 0.1174], ["C", 0.1667, 0.1667, 0.1174], ["C", 0.3333, 0.5, 0.1174], ["C", 0.5, 0.8333, 0.1174], ["C", 0.5, 0.3333, 0.1174], ["C", 0.6667, 0.6667, 0.1174], ["C", 0.8333, 0.0, 0.1174], ["C", 0.6667, 0.1667, 0.1174], ["C", 0.8333, 0.5, 0.1174], ["C", 0.0, 0.8333, 0.1174], ["C", 0.0, 0.3333, 0.1174], ["Si", 0.1667, 0.6667, 0.1565], ["Si", 0.3333, 0.0, 0.1565], ["Si", 0.1667, 0.1667, 0.1565], ["Si", 0.3333, 0.5, 0.1565], ["Si", 0.5, 0.8333, 0.1565], ["Si", 0.5, 0.3333, 0.1565], ["Si", 0.6667, 0.6667, 0.1565], ["Si", 0.8333, 0.0, 0.1565], ["Si", 0.6667, 0.1667, 0.1565], ["Si", 0.8333, 0.5, 0.1565], ["Si", 0.0, 0.8333, 0.1565], ["Si", 0.0, 0.3333, 0.1565], ["C", 1.0, 0.5, 0.1695], ["C", 0.1667, 0.8333, 0.1695], ["C", 0.0, 0.0, 0.1695], ["C", 0.1667, 0.3333, 0.1695], ["C", 0.3333, 0.6667, 0.1695], ["C", 0.3333, 0.1667, 0.1695], ["C", 0.5, 0.5, 0.1695], ["C", 0.6667, 0.8333, 0.1695], ["C", 0.5, 1.0, 0.1695], ["C", 0.6667, 0.3333, 0.1695], ["C", 0.8333, 0.6667, 0.1695], ["C", 0.8333, 0.1667, 0.1695], ["Si", 1.0, 0.5, 0.2087], ["Si", 0.1667, 0.8333, 0.2087], ["Si", 0.0, 0.0, 0.2087], ["Si", 0.1667, 0.3333, 0.2087], ["Si", 0.3333, 0.6667, 0.2087], ["Si", 0.3333, 0.1667, 0.2087], ["Si", 0.5, 0.5, 0.2087], ["Si", 0.6667, 0.8333, 0.2087], ["Si", 0.5, 1.0, 0.2087], ["Si", 0.6667, 0.3333, 0.2087], ["Si", 0.8333, 0.6667, 0.2087], ["Si", 0.8333, 0.1667, 0.2087], ["C", 0.1667, 0.6667, 0.2218], ["C", 0.3333, 0.0, 0.2218], ["C", 0.1667, 0.1667, 0.2218], ["C", 0.3333, 0.5, 0.2218], ["C", 0.5, 0.8333, 0.2218], ["C", 0.5, 0.3333, 0.2218], ["C", 0.6667, 0.6667, 0.2218], ["C", 0.8333, 0.0, 0.2218], ["C", 0.6667, 0.1667, 0.2218], ["C", 0.8333, 0.5, 0.2218], ["C", 0.0, 0.8333, 0.2218], ["C", 0.0, 0.3333, 0.2218], ["H", 0.1667, 0.6667, 0.2439], ["H", 0.3333, 0.0, 0.2439], ["H", 0.1667, 0.1667, 0.2439], ["H", 0.3333, 0.5, 0.2439], ["H", 0.5, 0.8333, 0.2439], ["H", 0.5, 0.3333, 0.2439], ["H", 0.6667, 0.6667, 0.2439], ["H", 0.8333, 0.0, 0.2439], ["H", 0.6667, 0.1667, 0.2439], ["H", 0.8333, 0.5, 0.2439], ["H", 0.0, 0.8333, 0.2439], ["H", 0.0, 0.3333, 0.2439], ["O", 0.1914, 0.3349, 0.6028], ["O", 0.4217, 0.5938, 0.7204], ["O", 0.7954, 0.3966, 0.854], ["O", 0.9208, 0.0535, 0.6653], ["O", 0.8015, 0.4108, 0.8065], ["B", 0.4943, 0.158, 0.6107], ["O", 0.6721, 0.8989, 0.6579], ["O", 0.4912, 0.0284, 0.6016], ["O", 0.8536, 0.5448, 0.6459], ["O", 0.8351, 0.3086, 0.8964], ["O", 0.5266, 0.8397, 0.9263], ["B", 0.0451, 0.5674, 0.9393], ["O", 0.1761, 0.8076, 0.6014], ["O", 0.5692, 0.502, 0.9174], ["B", 0.4779, 0.2309, 0.7751], ["O", 0.2671, 0.3974, 0.6487], ["Sc", 0.0144, 0.9796, 0.6421], ["B", 0.4543, 0.4444, 0.7895], ["B", 0.6631, 0.9265, 0.7935], ["O", 0.2508, 0.6613, 0.8762], ["B", 0.9495, 0.3424, 0.6129], ["O", 0.128, 0.3333, 0.7374], ["O", 0.1504, 0.0042, 0.9224], ["O", 0.9982, 0.5478, 0.8795], ["O", 0.4696, 0.3599, 0.7677], ["O", 0.3451, 0.1828, 0.9663], ["O", 0.667, 0.3161, 0.9678], ["O", 0.8251, 0.651, 0.6026], ["B", 0.6499, 0.9746, 0.7172], ["Sc", 0.6494, 0.7164, 0.8337], ["O", 0.585, 0.2154, 0.7593], ["O", 0.562, 0.518, 0.8073], ["Sc", 0.3258, 0.4024, 0.7426], ["B", 0.1259, 0.5906, 0.8925], ["O", 0.2935, 0.0445, 0.829], ["Sc", 0.6247, 0.6899, 0.6295], ["B", 0.4958, 0.2907, 0.7082], ["O", 0.3329, 0.0981, 0.7783], ["O", 0.4488, 0.8902, 0.6702], ["B", 0.967, 0.0207, 0.831], ["O", 0.4639, 0.682, 0.656], ["O", 0.5035, 0.5096, 0.6016], ["O", 0.2434, 0.7336, 0.6426], ["B", 0.8767, 0.4166, 0.8781], ["Sc", 0.7943, 0.2644, 0.778], ["O", 0.8567, 0.6893, 0.9673], ["O", 0.4334, 0.6191, 0.8902], ["O", 0.3243, 0.4407, 0.7874], ["O", 0.122, 0.807, 0.9672], ["Sc", 0.6174, 0.4006, 0.8342], ["B", 0.2567, 0.0906, 0.9034], ["B", 0.3259, 0.1186, 0.8544], ["B", 0.7856, 0.0067, 0.6737], ["B", 0.3204, 0.5768, 0.8721], ["O", 0.5872, 0.035, 0.7327], ["B", 0.322, 0.0802, 0.6508], ["O", 0.2908, 0.4143, 0.9245], ["O", 0.891, 0.3078, 0.7425], ["O", 0.3547, 0.6606, 0.9664], ["B", 0.1818, 0.3149, 0.9399], ["O", 0.6162, 0.8368, 0.7244], ["O", 0.3078, 0.6744, 0.6008], ["B", 0.3668, 0.1108, 0.8058], ["O", 0.7478, 0.0519, 0.6972], ["O", 0.987, 0.4722, 0.6003], ["O", 0.9839, 0.6494, 0.9321], ["B", 0.2394, 0.7368, 0.6143], ["O", 0.8049, 0.1898, 0.9654], ["O", 0.2437, 0.0378, 0.8764], ["O", 0.6355, 0.3781, 0.7011], ["O", 0.6584, 0.8273, 0.6014], ["B", 0.089, 0.0624, 0.9396], ["B", 0.5434, 0.1332, 0.7349], ["B", 0.3181, 0.8537, 0.6585], ["O", 0.6445, 0.8377, 0.9662], ["O", 0.5695, 0.8185, 0.8516], ["B", 0.1612, 0.3655, 0.6298], ["O", 0.6257, 0.7949, 0.794], ["Sc", 0.447, 0.4264, 0.8853], ["O", 0.5095, 0.2298, 0.8055], ["O", 0.0047, 0.0006, 0.6029], ["O", 0.2327, 0.1353, 0.6485], ["B", 0.0147, 0.318, 0.7529], ["O", 0.5508, 0.4833, 0.654], ["O", 0.0217, 0.0024, 0.9645], ["O", 0.5031, 0.4938, 0.9674], ["O", 0.0169, 0.5018, 0.9647], ["O", 0.8695, 0.8904, 0.8328], ["O", 0.133, 0.5571, 0.9196], ["Sc", 0.4118, 0.5013, 0.6806], ["O", 0.6225, 0.5496, 0.8583], ["Sc", 0.7286, 0.545, 0.6777], ["O", 0.0011, 0.4114, 0.8313], ["B", 0.7, 0.1854, 0.9018], ["O", 0.8415, 0.7574, 0.6457], ["B", 0.5553, 0.883, 0.9532], ["O", 0.4631, 0.1625, 0.6405], ["O", 0.0311, 0.3514, 0.6358], ["B", 0.5663, 0.6988, 0.7154], ["Sc", 0.4601, 0.6079, 0.9367], ["O", 0.6201, 0.0754, 0.8853], ["O", 0.4542, 0.1511, 0.7172], ["O", 0.8552, 0.2095, 0.6016], ["O", 0.7069, 0.0603, 0.7932], ["B", 0.8526, 0.6475, 0.6307], ["B", 0.5247, 0.8245, 0.6619], ["O", 0.0871, 0.1809, 0.9288], ["Sc", 0.5021, 0.8574, 0.8849], ["O", 0.0643, 0.1526, 0.8289], ["B", 0.7137, 0.2303, 0.954], ["O", 0.014, 0.3087, 0.782], ["O", 0.2822, 0.4689, 0.8536], ["Sc", 0.5015, 0.3314, 0.9423], ["O", 0.3924, 0.3338, 0.7069], ["O", 0.6529, 0.1966, 0.9283], ["O", 0.3733, 0.2214, 0.9092], ["O", 0.1633, 0.3375, 0.9671], ["O", 0.2624, 0.9441, 0.6619], ["O", 0.4284, 0.2623, 0.8554], ["B", 0.9867, 0.724, 0.9555], ["O", 0.6202, 0.294, 0.6019], ["B", 0.8768, 0.411, 0.8293], ["Sc", 0.1451, 0.3658, 0.8174], ["Sc", 0.3973, 0.3318, 0.6275], ["O", 0.3586, 0.1668, 0.599], ["O", 0.6392, 0.6546, 0.6985], ["O", 0.5139, 0.9728, 0.9665]]}, "definitions": "The barrier for holes is the channel's valence edge less the insulator's, and that for electrons is the insulator's conduction edge less the channel's. By our own rule, the glass's valence edge passes over one filled level for every 20 anions, which in oxides usually puts it 0.2 to 0.7 eV under the highest, and with nitrogen can put it further. Its conduction edge passes over up to as many empty levels that are spread over fewer than ten atoms.", "run_times": ["r²SCAN and HSE06 on the channel's crystal (8 atoms): 8 s on 16 vCPUs (Intel Xeon).", "melt, quench and vibrations of the glass with PET-MAD, 6 runs (125 atoms): 2,438 to 2,941 s each on 4 vCPUs (AMD EPYC).", "r²SCAN relaxation of the glass in the DFT code, 6 runs (125 atoms): 363 to 1,267 s each on 16 vCPUs (AMD EPYC, Intel Xeon).", "levels of the glass in the DFT code, once with HSE06 and twice with dielectric-dependent PBE0, 6 runs (125 atoms): 294 to 540 s each on 16 vCPUs (AMD EPYC).", "melt and quench of the insulator on the channel with PET-MAD, 10 runs (295 atoms): 1,328 to 2,166 s each on 16 vCPUs (AMD EPYC).", "r²SCAN relaxation of the stack in the DFT code, 10 runs (391 atoms): 199 to 843 s each on 16 vCPUs (Intel Xeon)."]}